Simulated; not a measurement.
{"formula": "Sc4PdIn3", "space_group": "P4/mmm", "property": "a calculation that gave no result", "of": {"calculation": "magnetocrystalline anisotropy", "settings": {"functional": "r2SCAN", "self-consistent": false}}, "method": {"name": "magnetocrystalline anisotropy, for the crystal as relaxed in r²SCAN", "program": "dft"}, "notes": ["The remaining notes are on the crystal's structure and ground state.", "r²SCAN can give a metal moments that are too large, or that the real one lacks, and can choose the wrong order."], "caution": "The crystal's structure or ground state is in some doubt; see the notes after the results.", "structure": {"cell": {"a": 3.266, "c": 15.975}, "sites": [["Sc", "2g", 0, 0, 0.1026], ["Sc", "2g", 0, 0, 0.3672], ["Pd", "1c", 0.5, 0.5, 0], ["In", "1d", 0.5, 0.5, 0.5], ["In", "2h", 0.5, 0.5, 0.2354]], "relaxed_in": "r²SCAN", "starting_structure": "a calculated one from the Alexandria database"}, "ground_state": {"method": "r²SCAN", "program": "dft", "energy_above_hull_meV_per_atom": 38, "magnetic_order": "antiferromagnetic", "kind_of_order_is_decided_in_this_method": false}, "notes_on_the_results": {"notes": ["The anisotropy is not settled, since the spins' response to spin–orbit coupling could not be solved.", "The remaining notes are on the crystal's structure and ground state.", "The magnetic order is undecided, since the lowest states are too close to rank with confidence."]}, "run_times": {"this_calculation": ["r²SCAN single point with force-theorem magnetic anisotropy, stopped by an error (16 atoms, 162 k-points, spin-polarised): 70 s on 16 vCPUs (AMD EPYC)."]}}